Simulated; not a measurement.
{"material": "amorphous SiO₂/largely crystalline HfO₂ with an oxide layer of 50% Ga and 50% Sc, at 3.6×10¹⁴ cations/cm²", "family": "thinner and thicker dipole layers between amorphous silica and largely crystalline hafnia", "design": {"dopant": "Sc", "codopant": "Ga", "share": 50, "cations": 4}, "added_cations_1e14_per_cm2": {"Ga": 1.81, "Sc": 1.81}, "method": "Learned potentials made this structure. NEP89 quenched the two films, and PET-MAD relaxed them, and then, with every mass set to 25 u, melted the middle of the stack at 5000 K, held it at 3200 K for 4.5 ps, cooled it to 1400 K in 9 ps and then to 100 K, and relaxed it. r²SCAN at 500 eV (PAW, Γ point, dipole correction) then relaxed it for up to 12 steps, towards 0.12 eV/Å. Atoms tagged 0 stayed where the potentials put them, and those tagged 2 moved as one body. The undoped stacks' and crystalline oxides' values were calculated beforehand in the DFT code, with the same PAW files. A threshold shift is the vacuum step of a blank, which is the same stack with a layer of HfO₂, less this stack's. The blank's layer has as many cations as this one. What HSE06 adds to the blank is taken from a blank with eight. No cell was tested for whether bonds still join the silica to the hafnia.", "check_against_measurements": "At this dose the method failed its check. With La, Al and Y, mean shifts from the blank were 0.165 V off, where predicting no shift gives 0.166, though the three came out in the measured order. From the stack with no layer, which wasn't the check's zero, they were 0.05 V off. The measured values were interpolated or scaled from other doses, and the other elements and quantities are unchecked at this one. No measured shift was compared for Ga. Measured with Sc alone, in other stacks: −0.05 V for a whole film of its oxide, with fixed charge taken out (Adachi et al., ECS Transactions 11(4), 157, 2007).", "limits": "There is no silicon channel, gate metal or fixed charge, and the layer was put at the interface by hand. The potentials have no explicit long-range electrostatics. PET-MAD's energies favour large dipoles more than r²SCAN's do, so it probably exaggerates differences between layers. The slab's free faces can set its gap. The melt's height is fixed by an assumed volume for each oxide, which the added thickness mostly repeats.", "note": "This is one small glass. Its step scatters from glass to glass by 0.6 to 1.2 V, depending on the layer, so only the mean of many is a prediction. A state's shares are as the DFT code divides it among the atoms, and another division would give other shares.", "zero_of_the_shifts": "The blank only adds HfO₂ to HfO₂, which should shift nothing, yet its vacuum step lies 0.21 ± 0.05 V from that of the stack with no layer, for an unknown cause. So the zero of these shifts is unsure by about that much, and those from the blank were mostly more negative than the measured ones. This layer's mean shift is negative from the blank and positive from the stack with no layer, so the calculation doesn't show which way it moves a threshold.", "threshold_shift_of_all_cells_V": {"mean": -0.055, "standard_error": 0.077, "cells": 127, "mean_from_the_stack_with_no_layer": 0.153}, "r2SCAN": {"vacuum_step_hafnia_less_silica_eV": 0.033, "slab_gap_eV": 3.214, "highest_filled_state_shares": {"Si": 0.0, "O": 0.95, "Hf": 0.05, "Sc": 0.0, "Ga": 0.0}, "lowest_empty_state_shares": {"Si": 0.03, "O": 0.42, "Hf": 0.52, "Sc": 0.02, "Ga": 0.0}, "threshold_shift_V": -1.578, "largest_force_left_eV_per_angstrom": 1.495, "dopants": {"Ga": {"effective_coordination_number": 4.19, "oxygen_bond_angstrom": 1.873, "share_of_its_oxygens_on_Si": 0.0, "share_of_its_oxygens_on_Hf": 1.0}, "Sc": {"effective_coordination_number": 4.06, "oxygen_bond_angstrom": 2.006, "share_of_its_oxygens_on_Si": 0.38, "share_of_its_oxygens_on_Hf": 0.88}}, "Si_O_Si_bridges": 40, "oxygens_on_one_Si": 16, "O_O_bonds": 0}, "structure_from_the_learned_potentials": {"cell_angstrom": [10.5, 10.5, 27.0], "elements": "Si O Si Si Si O O O O Si O O Si O O O O O Si O O Si O O Si Si O Si O Si O O O O Si O O Si O Si O O O Si Si O Si Si Si O Si O O O Si O O O O O O O O Si O O O O O Si O O O Hf Hf Hf Hf Hf Hf O Hf O Hf O O O O O Hf Hf O O O O Hf O O O Hf O O O O O Hf O O O O Hf Hf Hf Hf O O O O O O O O Hf O Hf O O O Hf O O O O Hf O O O O Hf O Hf O O Hf O O Sc O O Ga O O Sc Ga O", "tags": "1111011000111011111000110010011000100100011110010011110001100100001101111212212111112121222112222111121212112122121122111121122111221122222212221111111111", "positions_angstrom": [[8.978, 8.436, 12.038], [9.728, 7.395, 12.993], [5.638, 9.082, 15.606], [2.317, 7.374, 9.453], [8.864, 7.868, 6.291], [10.245, 1.945, 11.67], [1.805, 6.2, 10.476], [5.533, 2.681, 6.628], [7.373, 4.471, 5.988], [2.384, 2.802, 8.844], [2.562, 0.065, 12.421], [9.236, 3.885, 10.254], [5.073, 4.782, 11.641], [10.433, 10.126, 8.519], [4.506, 9.983, 10.54], [8.764, 1.018, 9.788], [6.435, 7.962, 9.825], [3.233, 1.651, 9.622], [7.909, 7.472, 9.341], [9.747, 3.645, 5.34], [7.304, 3.575, 8.432], [9.928, 2.061, 5.72], [5.624, 6.083, 12.507], [0.369, 8.633, 17.517], [4.35, 5.27, 8.748], [6.373, 3.944, 7.139], [2.321, 8.714, 10.371], [0.784, 9.171, 7.507], [3.167, 4.187, 8.629], [2.025, 5.366, 11.861], [0.721, 4.383, 12.0], [6.188, 0.344, 5.61], [8.029, 0.079, 7.455], [1.421, 7.861, 8.193], [0.076, 3.319, 10.933], [2.064, 2.247, 7.381], [4.922, 0.519, 7.962], [6.095, 1.986, 11.828], [10.311, 8.581, 6.37], [8.949, 4.845, 6.121], [3.718, 6.763, 8.828], [8.573, 4.797, 14.146], [5.356, 7.62, 14.869], [8.511, 4.516, 8.978], [4.626, 0.823, 9.541], [1.906, 10.106, 6.824], [2.13, 1.106, 6.247], [8.992, 0.945, 11.412], [5.07, 1.144, 6.462], [5.334, 5.141, 7.48], [3.205, 9.478, 11.485], [3.917, 8.278, 12.39], [5.749, 1.734, 10.242], [7.884, 5.878, 9.527], [7.746, 10.481, 5.849], [3.649, 1.097, 5.664], [9.071, 6.394, 5.616], [5.242, 5.086, 10.077], [6.067, 3.614, 12.088], [9.815, 1.931, 7.349], [0.899, 1.515, 5.249], [5.009, 1.422, 12.829], [9.45, 4.824, 7.678], [9.256, 0.728, 8.288], [8.181, 7.773, 7.776], [7.981, 8.925, 5.41], [3.473, 4.611, 11.873], [7.579, 1.406, 12.035], [8.751, 1.072, 5.132], [1.795, 8.03, 17.154], [8.98, 8.055, 10.424], [1.102, 3.109, 9.724], [2.88, 9.031, 17.702], [7.095, 9.358, 21.439], [8.907, 8.088, 16.567], [8.845, 6.774, 20.34], [5.342, 1.522, 20.337], [3.719, 5.239, 17.713], [5.343, 6.771, 20.341], [8.883, 6.545, 18.206], [7.062, 5.345, 17.693], [9.458, 10.01, 12.045], [8.708, 3.107, 15.505], [7.447, 6.613, 16.137], [1.842, 0.152, 21.808], [1.69, 0.574, 15.115], [0.098, 5.365, 19.861], [1.904, 6.606, 18.006], [0.094, 9.36, 21.44], [1.843, 6.772, 20.344], [0.09, 0.114, 19.856], [10.342, 1.825, 16.403], [1.944, 4.079, 17.546], [3.591, 0.109, 19.853], [0.094, 4.108, 21.442], [7.094, 2.635, 20.05], [1.841, 2.958, 21.865], [5.437, 1.297, 18.267], [5.79, 7.955, 11.652], [1.804, 1.152, 18.052], [6.637, 4.138, 15.749], [8.845, 8.209, 21.867], [8.799, 4.122, 17.4], [5.343, 0.15, 21.81], [7.145, 0.141, 17.638], [0.094, 7.89, 20.049], [10.262, 6.579, 15.962], [3.75, 5.581, 15.712], [8.841, 0.151, 21.814], [3.688, 0.281, 17.733], [8.845, 1.522, 20.339], [3.594, 9.358, 21.438], [10.362, 0.178, 17.712], [1.843, 8.212, 21.868], [2.148, 7.876, 15.568], [7.158, 1.693, 16.246], [7.095, 0.108, 19.854], [3.593, 7.884, 20.052], [7.248, 9.295, 15.779], [8.786, 1.277, 18.3], [5.334, 9.522, 17.184], [3.421, 1.039, 14.024], [0.093, 2.642, 20.047], [1.724, 2.641, 16.065], [5.284, 3.985, 17.845], [7.094, 7.885, 20.05], [8.84, 5.4, 21.811], [3.429, 7.019, 14.462], [9.247, 1.849, 14.086], [8.579, 9.301, 18.087], [5.344, 2.958, 21.864], [3.59, 5.357, 19.858], [0.019, 5.2, 17.466], [5.333, 6.482, 18.193], [7.091, 5.359, 19.856], [3.592, 2.635, 20.05], [5.341, 5.4, 21.814], [3.592, 4.107, 21.441], [8.845, 2.959, 21.867], [1.841, 1.524, 20.336], [3.896, 1.815, 16.248], [5.344, 8.209, 21.864], [7.094, 4.106, 21.439], [1.843, 5.401, 21.82], [9.738, 9.816, 15.762], [10.34, 5.765, 14.118], [4.601, 10.034, 14.804], [2.573, 2.845, 14.289], [10.382, 0.631, 14.73], [1.942, 6.193, 13.25], [0.238, 4.141, 15.566], [6.821, 5.679, 14.541], [5.593, 2.607, 16.664], [7.388, 8.484, 12.532]]}, "structure_after_r2SCAN": {"cell_angstrom": [10.5, 10.5, 27.0], "elements": "Si O Si Si Si O O O O Si O O Si O O O O O Si O O Si O O Si Si O Si O Si O O O O Si O O Si O Si O O O Si Si O Si Si Si O Si O O O Si O O O O O O O O Si O O O O O Si O O O Hf Hf Hf Hf Hf Hf O Hf O Hf O O O O O Hf Hf O O O O Hf O O O Hf O O O O O Hf O O O O Hf Hf Hf Hf O O O O O O O O Hf O Hf O O O Hf O O O O Hf O O O O Hf O Hf O O Hf O O Sc O O Ga O O Sc Ga O", "tags": "1111011000111011111000110010011000100100011110010011110001100100001101111212212111112121222112222111121212112122121122111121122111221122222212221111111111", "positions_angstrom": [[8.962, 8.572, 11.924], [9.829, 7.617, 12.816], [5.551, 9.453, 15.688], [2.332, 7.415, 9.435], [8.864, 7.868, 6.291], [10.336, 1.934, 11.546], [1.747, 6.271, 10.419], [5.533, 2.681, 6.628], [7.373, 4.471, 5.988], [2.384, 2.802, 8.844], [2.546, 0.254, 12.315], [9.211, 3.88, 10.248], [5.045, 4.901, 11.602], [10.433, 10.126, 8.519], [4.555, 10.033, 10.532], [8.713, 1.073, 9.743], [6.39, 7.973, 9.762], [3.216, 1.645, 9.625], [7.88, 7.49, 9.323], [9.747, 3.645, 5.34], [7.304, 3.575, 8.432], [9.928, 2.061, 5.72], [5.526, 6.282, 12.382], [0.379, 9.077, 17.146], [4.35, 5.27, 8.748], [6.373, 3.944, 7.139], [2.36, 8.803, 10.29], [0.784, 9.171, 7.507], [3.167, 4.187, 8.629], [1.998, 5.433, 11.792], [0.711, 4.448, 11.921], [6.188, 0.344, 5.61], [8.029, 0.079, 7.455], [1.421, 7.861, 8.193], [0.088, 3.363, 10.889], [2.064, 2.247, 7.381], [4.922, 0.519, 7.962], [6.081, 2.093, 11.814], [10.311, 8.581, 6.37], [8.949, 4.845, 6.121], [3.718, 6.763, 8.828], [8.598, 5.157, 13.922], [5.207, 8.164, 14.727], [8.501, 4.532, 8.977], [4.643, 0.881, 9.53], [1.906, 10.106, 6.824], [2.13, 1.106, 6.247], [8.977, 1.073, 11.355], [5.07, 1.144, 6.462], [5.334, 5.141, 7.48], [3.16, 9.617, 11.433], [3.854, 8.443, 12.356], [5.727, 1.839, 10.221], [7.91, 5.904, 9.549], [7.746, 10.481, 5.849], [3.649, 1.097, 5.664], [9.071, 6.394, 5.616], [5.294, 5.074, 10.032], [5.964, 3.707, 12.136], [9.815, 1.931, 7.349], [0.899, 1.515, 5.249], [5.064, 1.37, 12.789], [9.45, 4.824, 7.678], [9.256, 0.728, 8.288], [8.181, 7.773, 7.776], [7.981, 8.925, 5.41], [3.446, 4.699, 11.744], [7.594, 1.599, 11.972], [8.751, 1.072, 5.132], [1.805, 8.449, 16.843], [8.942, 8.19, 10.323], [1.08, 3.168, 9.652], [2.873, 9.447, 17.4], [7.123, 9.839, 21.096], [8.913, 8.552, 16.269], [8.873, 7.254, 19.997], [5.371, 2.003, 19.995], [3.76, 5.613, 17.453], [5.371, 7.252, 19.998], [8.884, 7.015, 17.889], [7.069, 5.826, 17.386], [9.368, 10.142, 11.987], [8.681, 3.517, 15.292], [7.451, 7.096, 15.801], [1.87, 0.634, 21.466], [1.68, 0.896, 14.995], [0.126, 5.846, 19.518], [1.903, 7.038, 17.698], [0.122, 9.841, 21.097], [1.871, 7.253, 20.002], [0.119, 0.595, 19.513], [10.359, 2.273, 16.126], [1.967, 4.513, 17.332], [3.62, 0.59, 19.511], [0.122, 4.589, 21.099], [7.123, 3.116, 19.707], [1.87, 3.439, 21.522], [5.446, 1.748, 17.876], [5.731, 8.194, 11.553], [1.867, 1.605, 17.699], [6.628, 4.604, 15.487], [8.873, 8.69, 21.524], [8.806, 4.583, 17.118], [5.371, 0.631, 21.467], [7.196, 0.596, 17.368], [0.123, 8.372, 19.707], [10.25, 7.003, 15.718], [3.824, 5.83, 15.44], [8.87, 0.632, 21.471], [3.757, 0.671, 17.263], [8.873, 2.003, 19.996], [3.622, 9.839, 21.095], [10.419, 0.608, 17.406], [1.872, 8.693, 21.525], [2.151, 8.205, 15.267], [7.159, 2.164, 15.926], [7.124, 0.589, 19.511], [3.621, 8.365, 19.709], [7.141, 9.791, 15.57], [8.824, 1.74, 17.953], [5.466, 9.735, 17.324], [3.34, 1.388, 13.912], [0.122, 3.123, 19.704], [1.731, 3.094, 15.867], [5.361, 4.418, 17.626], [7.123, 8.366, 19.708], [8.869, 5.881, 21.468], [3.43, 7.273, 14.249], [9.3, 2.345, 13.825], [8.65, 9.764, 17.799], [5.372, 3.439, 21.521], [3.618, 5.838, 19.515], [0.034, 5.66, 17.241], [5.341, 6.923, 17.834], [7.12, 5.84, 19.513], [3.621, 3.116, 19.708], [5.37, 5.88, 21.471], [3.621, 4.588, 21.098], [8.874, 3.44, 21.524], [1.869, 2.005, 19.993], [3.849, 2.466, 15.951], [5.372, 8.69, 21.522], [7.122, 4.587, 21.096], [1.872, 5.882, 21.478], [9.663, 10.273, 15.422], [10.402, 6.06, 13.981], [4.38, 10.609, 15.335], [2.449, 3.125, 13.948], [10.394, 1.099, 14.48], [1.937, 6.34, 13.11], [0.308, 4.577, 15.368], [6.896, 6.081, 14.252], [5.604, 3.085, 16.379], [7.379, 8.486, 12.454]]}, "run_times": ["melt and quench of 2 cells with the learned potential PET-MAD, 64 runs (154 atoms): 1,962 to 5,348 s each on 4 vCPUs (AMD EPYC, Intel Xeon).", "r²SCAN relaxation, 128 runs (154 atoms): 89 to 797 s each on 16 vCPUs (AMD EPYC, Intel Xeon).", "HSE06 single point, 4 runs (154 atoms): 390 to 873 s each on 16 vCPUs (AMD EPYC, Intel Xeon)."]}